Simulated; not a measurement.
{"formula": "MnVO3", "space_group": "P-1", "property": "band gap and magnetic moments under pressure", "method": {"name": "r²SCAN+U (U = 1.7 eV on Mn and 1 eV on V), from cells of slightly less and more volume with the shape and atoms relaxed, at 0 K", "program": "dft", "known_error": "In our tests of r²SCAN on nine mostly stiff crystals without moments, the gap's dE/d ln V was on average 1.0 eV from the measured one and its dE/dP 7 meV per GPa, though a soft crystal's error per GPa can be many times that, and those tests say nothing of a magnet's slopes."}, "notes": ["The remaining notes are on the crystal's structure and ground state.", "In our tests on oxides, the gap in r²SCAN with a U missed measured ones by 0.5 eV on average, and was about as often too wide as too narrow.", "r²SCAN+U can choose the wrong magnetic order, or give one to a crystal that really has none.", "With a U, an order of the d orbitals can distort a crystal far more than it really does."], "caution": "The crystal's structure or ground state is in some doubt; see the notes after the results.", "structure": {"cell": {"a": 5.012, "b": 5.099, "c": 5.515, "alpha": 62.56, "beta": 64.61, "gamma": 61.57}, "sites": [["Mn", "2i", 0.1449, 0.1371, 0.08], ["V", "2i", 0.354, 0.3365, 0.4521], ["O", "2i", 0.0751, 0.4464, 0.2714], ["O", "2i", 0.2805, 0.9343, 0.7293], ["O", "2i", 0.4713, 0.7141, 0.2645]], "relaxed_in": "r²SCAN+U (U = 1.7 eV on Mn and 1 eV on V)", "starting_structure": "a calculated one from the Open Quantum Materials Database"}, "values": {"gap_slope_with_pressure_meV_per_GPa": -11.6, "gap_slope_with_log_volume_eV": 1.9, "least_direct_gap_slope_with_log_volume_eV": 2.03, "log_moment_slope_with_log_volume": 0.19, "hydrostatic_bulk_modulus_GPa": 163}, "ground_state": {"method": "r²SCAN+U", "program": "dft", "energy_above_hull_meV_per_atom": 13, "band_gap_eV": 1.38, "magnetic_order": "antiferromagnetic"}, "notes_on_the_results": {"notes": ["With 2% less and more volume (steps of 0.02 in ln V), and the shape and atoms relaxed, in the same magnetic order, the pressure changes by +3.44 and −3.10 GPa, which is a bulk modulus of 163 GPa. Each 1% of volume changes a by 0.20%, b by 0.30% and c by 0.47%, and the angles too.", "The r²SCAN+U gap changes by −38 meV when squeezed and by +38 meV when stretched, so dE/d ln V is 1.90 eV and dE/dP is −11.6 meV per GPa.", "The least direct gap changes by −41 meV when squeezed and by +40 meV when stretched, so its dE/d ln V is 2.03 eV and its dE/dP is −12.4 meV per GPa.", "The integral of the spin density's size, which is 1.18 μB per atom, changes by −0.38% when squeezed and by +0.37% when stretched, so d ln m/d ln V is 0.19.", "The remaining notes are on the crystal's structure and ground state.", "The crystal's relaxation began in space group R-3 with 10 atoms in the primitive cell, and didn't keep that symmetry.", "The pattern of the opposed spins is in doubt, since the order that was lowest in rougher runs seems to lack a change of structure by which the ground state gained.", "Against the structure on which the magnetic orders were first compared, the lowest one's relaxation strains the crystal by up to 2.9% and shifts atoms by up to 0.08 Å."]}, "run_times": {"this_property": ["r²SCAN+U relaxation in a fixed cell, 11 runs (20 atoms, 196 k-points, spin-polarised): from 27 s (1 step) to 77 s (7 steps) on 16 vCPUs (AMD EPYC), summing to 9.9 min.", "r²SCAN+U single point with band energies, 3 runs (20 atoms, 196 k-points, bands at 98 k-points, spin-polarised): 22 to 27 s each on 16 vCPUs (AMD EPYC), summing to 76 s.", "Together these used 3.0 vCPU-hours."]}}